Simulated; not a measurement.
{"formula": "CaMoO4", "space_group": "I4_1/a", "property": "the optical frequencies, with the atoms that move in each", "method": {"name": "lattice dynamics at Γ, starting from the crystal as relaxed in revPBE+D3", "program": "our DFT code", "run_in": "revPBE+D3", "as_run": ["Our DFT code calculated the vibrations at Γ by perturbation theory in revPBE+D3, for the relaxed crystal."], "in_general": "The harmonic frequencies at the zone centre of the primitive cell are calculated in the ground state's own method and magnetic order, for a metal or an insulator. They leave out the longitudinal shift, anharmonicity and the rest of the zone, so they can't show that a crystal is stable. Against 15 or more crystals' measurements, r²SCAN's and HSE06's highest frequency was typically 2 or 3% off, more if soft. Our DFT code gives the force constants, or VASP the forces on displaced atoms, from which our own scripts take them. The scripts impose the crystal's symmetry and the acoustic sum rule, and find the modes."}, "notes": ["Our DFT code calculated the vibrations at Γ by perturbation theory in revPBE+D3, for the relaxed crystal."], "structure": {"origin_choice": 2, "cell": {"a": 5.243, "c": 11.495}, "sites": [["Ca", "4a", 0, 0.25, 0.125], ["Mo", "4b", 0, 0.25, 0.625], ["O", "16f", 0.1485, 0.0055, 0.7092]], "relaxed_in": "revPBE+D3", "starting_structure": "a measured one from the Crystallography Open Database"}, "values": {"lowest_optical_vibration_at_Γ_in_cm⁻¹": 113, "highest_vibration_at_Γ_without_the_longitudinal_shift_in_cm⁻¹": 871}, "notes_on_the_results": {"notes": ["Optical vibrations at Γ in cm⁻¹, each with the element that has the largest share of its kinetic energy: 113 (73% Mo), 141 (×2, 59% Mo), 145 (×2, 95% O), 180 (70% Ca), 181 (×2, 83% Ca), 193 (×2, 75% Ca), 201 (100% O), 205 (93% Ca), 243 (83% O), 259 (×2, 88% O), 261 (100% O), 304 (×2, 85% O), 312 (100% O), 318 (97% O), 383 (96% O), 392 (×2, 93% O), 416 (100% O), 418 (96% O), 763 (83% O), 781 (×2, 78% O), 782 (×2, 79% O), 832 (78% O), 871 (100% O), 871 (100% O). In a polar crystal these are the transverse frequencies.", "Each element's frequency in cm⁻¹, if one of its atoms moved in every primitive cell, all in step, with the other atoms held, as a root mean square over sites and directions: Ca 186, Mo 386 and O 497. The root mean square of all the frequencies at Γ, with the three acoustic ones as zero, is 442 cm⁻¹."]}, "run_times": {"this_calculation": ["Our DFT code, revPBE+D3 DFPT Γ-point phonons with their ground state (12 atoms, 75 k-points): 55 s on 16 vCPUs (Intel Xeon)."]}}